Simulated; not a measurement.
{"formula": "NbOF3", "space_group": "Cmcm", "property": "lattice thermal conductivity", "of": {"temperature_K": 600}, "method": {"name": "the phonons' Boltzmann equation with three-phonon, four-phonon and isotope scattering, and wave-like tunnelling between branches, on forces from r²SCAN+rVV10", "program": "The DFT code, phono3py 4.13 and FourPhonon 1.3, with our own scripts for the force constants", "known_error": "In our tests near 300 K, some in PBEsol, crystals that were too anharmonic for this method or had imaginary modes came out at 0.3 to 4 times the measured value."}, "notes": ["The crystal is taken as perfectly ordered, and any mixing of its elements on one kind of site, as in a solid solution, would usually lower the conductivity, and greatly if their masses differ widely.", "An element's sites are numbered in the order in which the structure lists them.", "Wavevectors q are in the reciprocal axes of the conventional cell.", "The remaining notes are on the crystal's structure and ground state.", "In a wide-gap oxide of Ti, V, Nb, Ta, Mo or W, the gap in r²SCAN+rVV10 is typically 0 to 15% below the measured edge of absorption, by our tests."], "caution": "Some of these results are doubtful; see the notes after them.", "values": {"conductivity_W_per_m_K": null}, "structure": {"cell": {"a": 8.184, "b": 5.575, "c": 5.615}, "sites": [["Nb", "4c", 0, 0.2236, 0.25], ["O", "4a", 0, 0, 0], ["F", "4b", 0, 0.5, 0], ["F", "8g", 0.224, 0.2902, 0.25]], "relaxed_in": "r²SCAN+rVV10", "starting_structure": "a calculated one from the Open Quantum Materials Database"}, "ground_state": {"method": "r²SCAN+rVV10", "program": "dft", "energy_above_hull_meV_per_atom": 0, "magnetic_order": "none"}, "notes_on_the_results": {"notes": ["The conductivity isn't settled, since at 600 K the calculated widths of its phonons are on average 10.3% of their frequencies, and we trust this perturbation theory only up to 8%. Without four-phonon scattering, whose calculated rates are unsure once they are so high, the mean width would be 6.2%. The fitted force constants give no imaginary phonon.", "Much of the heat would pass by tunnelling between modes, which this method overestimates in a crystal of weakly bound layers, chains or molecules. The solution itself came to 2.60 W/(m K), as a mean over directions. That and the figures below may be far off, and count as no values. In our tests, crystals that were too anharmonic mostly came out at 0.4 to 0.9 times their measured conductivities, but CuI at 4 times. The force constants were fitted to the forces in 128 randomly displaced supercells, with Born charges found by perturbation theory with r²SCAN.", "By direction, the solution came to 0.92 W/(m K) along a, 2.86 along b and 4.03 along c. The lowest isn't settled, since much of it is tunnelling between modes, which this method overestimates across weakly bound layers or chains.", "The heat capacity is 3.02 MJ/(m³ K). In displacements as large as classical thermal motion's, the cubic forces are 23% of the harmonic ones. The strongest bonds set that figure, which says little of a loosely held atom. Over all the modes, most of which carry little heat, the phonons' widths are on average 10.3% of their frequencies, and would be 6.2% without four-phonon scattering. Four-phonon collisions make 32% of the scattering of those that carry the heat.", "Half of the heat is carried by phonons below 110 cm⁻¹, and nine tenths below 786, in a spectrum that reaches 1026. Half is carried by free paths of over 2.0 nm, in modes that hold 3.8% of the heat capacity. Half is carried by phonons that are faster than 4.5 km/s, and half by those that live longer than 0.44 ps. These medians follow whichever modes still carry the heat, so more scattering can raise them.", "By frequency, in steps of 100 cm⁻¹ from zero, the shares of the heat are 45, 22, 8, 5, 1, 0, 2, 6 and 7%, with 2% above 900. By branch, counted from the lowest at each wavevector, the first 6 carry 8, 24, 13, 6, 4 and 5%, and the other 24 together 41%.", "These are the 8 modes with the largest shares of the heat on this mesh of 810 wavevectors, each with its number of equivalent wavevectors, its frequency, speed and lifetime, and their joint share: branch 3 at q = (1/5, 1/9, 0), ×4, 53 cm⁻¹, 6.7 km/s, 2.7 ps, 1.8%; branch 2 at q = (1/5, 2/9, 1/9), ×8, 60 cm⁻¹, 6.2 km/s, 1.7 ps, 1.4%; branch 2 at q = (0, 1/9, 1/9), ×4, 26 cm⁻¹, 2.6 km/s, 13 ps, 1.1%; branch 2 at q = (1/5, 1/9, 2/9), ×8, 60 cm⁻¹, 6.0 km/s, 1.3 ps, 1.0%; branch 2 at q = (2/5, 2/9, 1/9), ×8, 67 cm⁻¹, 6.0 km/s, 1.3 ps, 0.9%; branch 2 at q = (1/5, 0, 1/9), ×4, 45 cm⁻¹, 5.5 km/s, 2.0 ps, 0.9%; branch 2 at q = (0, 2/9, 1/9), ×4, 56 cm⁻¹, 6.3 km/s, 2.1 ps, 0.9%; branch 3 at q = (1/5, 0, 0), ×2, 27 cm⁻¹, 3.0 km/s, 9.9 ps, 0.9%. The modes nearest Γ also stand for the longer waves that the mesh misses, so their shares, and those of the lowest frequencies, depend on the mesh. The four-phonon rates are sampled at random, so the lifetime and share of a mode that is scattered mostly that way can be far off.", "It would be 45% higher without four-phonon scattering, the same with one isotope of each element, and 1% lower by relaxation times, which treat every collision as resisting the flow. Tunnelling between modes gives 30% of it, or 0.78 W/(m K), which is left out of the shares of the heat above. Our own correction for the longest sound waves, which phono3py's mesh samples poorly, gives 4% of the conductivity. In grains of 100 nm, whose walls scatter every phonon, it is 2.52 W/(m K), or 97% as much. That includes 0.78 W/(m K) of tunnelling, which was calculated again with the walls' scattering added to the modes' widths. Of the heat in those grains, tunnelling aside, half is carried below 113 cm⁻¹ and nine tenths below 791, and the lowest three branches carry 42%. Tunnelling isn't calculated again for the mean values without four-phonon scattering and with one isotope of each element, but is held at 0.78 W/(m K).", "By the fitted force constants, the lowest optical mode at Γ is 76 cm⁻¹, with 73% of its kinetic energy on F (73% on F1) and 23% on O; and the lowest mode of the waves that double the cell, at the zone-boundary point q = (1, 0, 0), is 46 cm⁻¹, moving the atoms mostly along c, with 83% of its kinetic energy on Nb and 11% on F. A mode can be low because its atoms are heavy, so these shares needn't show which atom is held most loosely.", "At 600 K its phonons are strongly damped. Heat then also shifts their frequencies, which is left out, and can change the value by a third or more.", "A separate calculation of its harmonic spectrum, by frozen waves, found no imaginary mode at its own wavevectors."]}, "run_times": {"this_property": ["Drawing of randomly displaced supercells: 2 s on 4 vCPUs (AMD EPYC).", "r²SCAN+rVV10 single point, 80 runs: from 6 s to 13 s (both of those: 50 atoms, 9 k-points) on 16 vCPUs (AMD EPYC), summing to 12 min.", "r²SCAN+rVV10 single point, 52 runs: from 8 s (30 atoms, 2×2×2 k-mesh) to 19 s (40 atoms, 2×2×2 k-mesh) on 4 vCPUs (AMD EPYC), summing to 11 min.", "r²SCAN DFPT permittivity and Born charges with their ground state (10 atoms, 72 k-points, further k-points of its own for the field's response): 26 s on 16 vCPUs (AMD EPYC).", "phono3py and FourPhonon, phonon Boltzmann transport with three-phonon scattering and randomly sampled four-phonon processes, after a fit of force constants to given forces (10 atoms, 810 three-phonon q-points): 3.9 min on 16 vCPUs (AMD EPYC).", "Together these used 5.0 vCPU-hours."]}}